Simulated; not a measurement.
{"formula": "LiAu2", "space_group": "Cmcm", "property": "Bader charges", "method": {"name": "r²SCAN, with Bader's analysis of the density", "program": "our DFT code", "known_error": "In our tests on over 100 crystals, our DFT code's and VASP's mean charges of an element differed by 0.01 e in the median, and by about 0.3 e at most, in perchlorates, where our DFT code's match a calculation with all the electrons."}, "notes": ["Sites are numbered by element in the order of the structure's list, and are given only where an element's atoms differ by 0.05 e or more.", "A Bader charge is not an oxidation state: in a salt it's usually smaller, and in an alloy it also counts how the atoms share the space.", "Our own script averages the atoms' charges, and gives any maximum of the density on a bond between two like atoms of a non-metal or metalloid to those atoms.", "Electrons between the atoms, as in an electride, count as an atom's unless the density has a maximum there.", "The values leave out spin–orbit coupling."], "structure": {"cell": {"a": 3.881, "b": 12.376, "c": 4.025}, "sites": [["Li", "4c", 0, 0.0901, 0.25], ["Au", "4c", 0, 0.4228, 0.25], ["Au", "4c", 0, 0.746, 0.25]], "relaxed_in": "r²SCAN", "starting_structure": "a calculated one from the Open Quantum Materials Database"}, "values": {"mean_charges_e": {"Li": 0.88, "Au": -0.44}, "charges_of_unlike_sites_e": {"Au1": -0.55, "Au2": -0.33}, "mean_basin_volumes_Å3": {"Li": 3.4, "Au": 22.5}}, "ground_state": {"method": "r²SCAN", "program": "our DFT code", "energy_above_hull_meV_per_atom": 1, "magnetic_order": "none"}, "run_times": {"this_property": ["Our DFT code, r²SCAN single point with Bader charges (6 atoms, 900 k-points): 27 s on 4 vCPUs (Intel Xeon)."]}}